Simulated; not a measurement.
{"formula": "KBS2O8", "space_group": "P4/ncc", "property": "infrared spectrum", "method": {"name": "r²SCAN, from the harmonic vibrations at Γ and the Born charges", "program": "dft", "known_error": "In our tests of r²SCAN on 200 measured infrared and Raman lines of 41 crystals, half of the frequencies were within 1.6% and nine in ten within 7%, soft ones worst, but no intensity was compared with a measurement."}, "notes": ["By symmetry, the optical modes are 8A1g + 9B1g + 8B2g + 19Eg, seen in Raman spectra alone; 9A2u + 18Eu, seen in infrared spectra alone; and 9A1u + 9A2g + 8B1u + 7B2u, seen in neither.", "Only a few kinds of bond are examined in naming a mode's motion, so it may also stretch others.", "The lines are at their harmonic, transverse frequencies. Stability away from Γ wasn't calculated. Intensities are areas, averaged over directions and for a mole of the formula as it's written. A relative one has the largest as 100, and is null where symmetry forbids the line. Brackets give the direction of the field that is absorbed. Only the main shares of the kinetic energy are given.", "The remaining notes are on the crystal's structure and ground state.", "The gap in r²SCAN is typically 20 to 30% too narrow, by our tests."], "values": {"infrared_active_lines": 27, "strongest_line_cm-1": 1017, "its_intensity_km_per_mol": 2495, "total_intensity_km_per_mol": 7846, "highest_polar_longitudinal_frequency_cm-1": 1421, "lines": [{"frequency_cm-1": 55, "symmetry": "B1g", "relative_intensity": null, "raman_active": true, "kinetic_energy": "O 62%, S 32%"}, {"frequency_cm-1": 62, "symmetry": "Eg", "relative_intensity": null, "raman_active": true, "kinetic_energy": "O 62%, S 21%"}, {"frequency_cm-1": 71, "symmetry": "Eg", "relative_intensity": null, "raman_active": true, "kinetic_energy": "K 43%, O 41%"}, {"frequency_cm-1": 83, "symmetry": "Eu (⊥ c)", "relative_intensity": 0, "raman_active": false, "kinetic_energy": "O 46%, K 41%"}, {"frequency_cm-1": 87, "symmetry": "B1u", "relative_intensity": null, "raman_active": false, "kinetic_energy": "O 71%, S 29%"}, {"frequency_cm-1": 96, "symmetry": "Eu (⊥ c)", "relative_intensity": 1, "raman_active": false, "kinetic_energy": "K 58%, O 33%"}, {"frequency_cm-1": 100, "symmetry": "A2g", "relative_intensity": null, "raman_active": false, "kinetic_energy": "O 57%, S 24%, K 19%"}, {"frequency_cm-1": 106, "symmetry": "A1g", "relative_intensity": null, "raman_active": true, "kinetic_energy": "K 97%"}, {"frequency_cm-1": 112, "symmetry": "Eu (⊥ c)", "relative_intensity": 0, "raman_active": false, "kinetic_energy": "K 46%, O 43%"}, {"frequency_cm-1": 114, "symmetry": "Eg", "relative_intensity": null, "raman_active": true, "kinetic_energy": "O 46%, K 40%"}, {"frequency_cm-1": 114, "symmetry": "A2u (∥ c)", "relative_intensity": 1, "raman_active": false, "kinetic_energy": "K 64%, O 28%"}, {"frequency_cm-1": 119, "symmetry": "Eg", "relative_intensity": null, "raman_active": true, "kinetic_energy": "K 84%"}, {"frequency_cm-1": 128, "symmetry": "Eg", "relative_intensity": null, "raman_active": true, "kinetic_energy": "O 65%, K 22%"}, {"frequency_cm-1": 129, "symmetry": "B1g", "relative_intensity": null, "raman_active": true, "kinetic_energy": "O 81%, S 19%"}, {"frequency_cm-1": 134, "symmetry": "A2u (∥ c)", "relative_intensity": 0, "raman_active": false, "kinetic_energy": "O 67%, K 19%"}, {"frequency_cm-1": 141, "symmetry": "Eu (⊥ c)", "relative_intensity": 4, "raman_active": false, "kinetic_energy": "O 53%, K 38%"}, {"frequency_cm-1": 144, "symmetry": "A2g", "relative_intensity": null, "raman_active": false, "kinetic_energy": "O 86%"}, {"frequency_cm-1": 146, "symmetry": "B1u", "relative_intensity": null, "raman_active": false, "kinetic_energy": "O 89%"}, {"frequency_cm-1": 154, "symmetry": "A1u", "relative_intensity": null, "raman_active": false, "kinetic_energy": "K 99%"}, {"frequency_cm-1": 160, "symmetry": "A2g", "relative_intensity": null, "raman_active": false, "kinetic_energy": "K 79%, O 17%"}, {"frequency_cm-1": 175, "symmetry": "A1g", "relative_intensity": null, "raman_active": true, "kinetic_energy": "O 78%, S 19%"}, {"frequency_cm-1": 176, "symmetry": "B2u", "relative_intensity": null, "raman_active": false, "kinetic_energy": "O 82%, S 18%"}, {"frequency_cm-1": 187, "symmetry": "Eu (⊥ c)", "relative_intensity": 0, "raman_active": false, "kinetic_energy": "O 91%"}, {"frequency_cm-1": 189, "symmetry": "Eg", "relative_intensity": null, "raman_active": true, "kinetic_energy": "O 91%"}, {"frequency_cm-1": 214, "symmetry": "A1u", "relative_intensity": null, "raman_active": false, "kinetic_energy": "O 65%, S 31%"}, {"frequency_cm-1": 231, "symmetry": "B2g", "relative_intensity": null, "raman_active": true, "kinetic_energy": "O 64%, S 32%"}, {"frequency_cm-1": 234, "symmetry": "A2u (∥ c)", "relative_intensity": 0, "raman_active": false, "kinetic_energy": "O 83%, S 16%"}, {"frequency_cm-1": 234, "symmetry": "B1g", "relative_intensity": null, "raman_active": true, "kinetic_energy": "O 89%"}, {"frequency_cm-1": 237, "symmetry": "B2g", "relative_intensity": null, "raman_active": true, "kinetic_energy": "O 98%"}, {"frequency_cm-1": 244, "symmetry": "A1u", "relative_intensity": null, "raman_active": false, "kinetic_energy": "O 99%"}, {"frequency_cm-1": 255, "symmetry": "Eu (⊥ c)", "relative_intensity": 0, "raman_active": false, "kinetic_energy": "O 93%"}, {"frequency_cm-1": 256, "symmetry": "Eg", "relative_intensity": null, "raman_active": true, "kinetic_energy": "O 92%"}, {"frequency_cm-1": 292, "symmetry": "Eu (⊥ c)", "relative_intensity": 0, "raman_active": false, "kinetic_energy": "O 76%, S 22%"}, {"frequency_cm-1": 294, "symmetry": "Eg", "relative_intensity": null, "raman_active": true, "kinetic_energy": "O 77%, S 21%"}, {"frequency_cm-1": 301, "symmetry": "B2u", "relative_intensity": null, "raman_active": false, "kinetic_energy": "O 87%"}, {"frequency_cm-1": 301, "symmetry": "A1g", "relative_intensity": null, "raman_active": true, "kinetic_energy": "O 90%"}, {"frequency_cm-1": 305, "symmetry": "B1u", "relative_intensity": null, "raman_active": false, "kinetic_energy": "O 78%, S 22%"}, {"frequency_cm-1": 305, "symmetry": "A2g", "relative_intensity": null, "raman_active": false, "kinetic_energy": "O 75%, S 24%"}, {"frequency_cm-1": 378, "symmetry": "A2g", "relative_intensity": null, "raman_active": false, "kinetic_energy": "O 91%"}, {"frequency_cm-1": 380, "symmetry": "B1u", "relative_intensity": null, "raman_active": false, "kinetic_energy": "O 90%"}, {"frequency_cm-1": 383, "symmetry": "B1g", "relative_intensity": null, "raman_active": true, "kinetic_energy": "O 85%, S 15%"}, {"frequency_cm-1": 383, "symmetry": "A2u (∥ c)", "relative_intensity": 0, "raman_active": false, "kinetic_energy": "O 85%"}, {"frequency_cm-1": 404, "symmetry": "Eg", "relative_intensity": null, "raman_active": true, "kinetic_energy": "O 97%"}, {"frequency_cm-1": 406, "symmetry": "Eu (⊥ c)", "relative_intensity": 0, "raman_active": false, "kinetic_energy": "O 97%"}, {"frequency_cm-1": 457, "symmetry": "A1u", "relative_intensity": null, "raman_active": false, "kinetic_energy": "O 94%"}, {"frequency_cm-1": 457, "symmetry": "A1g", "relative_intensity": null, "raman_active": true, "kinetic_energy": "O 99%"}, {"frequency_cm-1": 458, "symmetry": "B2g", "relative_intensity": null, "raman_active": true, "kinetic_energy": "O 95%"}, {"frequency_cm-1": 458, "symmetry": "B2u", "relative_intensity": null, "raman_active": false, "kinetic_energy": "O 100%"}, {"frequency_cm-1": 465, "symmetry": "Eu (⊥ c)", "relative_intensity": 0, "raman_active": false, "kinetic_energy": "O 84%"}, {"frequency_cm-1": 469, "symmetry": "Eg", "relative_intensity": null, "raman_active": true, "kinetic_energy": "O 84%"}, {"frequency_cm-1": 532, "symmetry": "A1u", "relative_intensity": null, "raman_active": false, "kinetic_energy": "O 73%, S 21%"}, {"frequency_cm-1": 538, "symmetry": "B2g", "relative_intensity": null, "raman_active": true, "kinetic_energy": "O 74%, S 18%"}, {"frequency_cm-1": 540, "symmetry": "Eu (⊥ c)", "relative_intensity": 4, "raman_active": false, "kinetic_energy": "O 63%, S 22%, B 15%"}, {"frequency_cm-1": 543, "symmetry": "Eg", "relative_intensity": null, "raman_active": true, "kinetic_energy": "O 63%, S 22%"}, {"frequency_cm-1": 552, "symmetry": "A2u (∥ c)", "relative_intensity": 39, "raman_active": false, "kinetic_energy": "O 59%, S 27%"}, {"frequency_cm-1": 557, "symmetry": "B1g", "relative_intensity": null, "raman_active": true, "kinetic_energy": "O 60%, S 27%"}, {"frequency_cm-1": 563, "symmetry": "B1u", "relative_intensity": null, "raman_active": false, "kinetic_energy": "O 79%, S 21%"}, {"frequency_cm-1": 571, "symmetry": "A2g", "relative_intensity": null, "raman_active": false, "kinetic_energy": "O 81%, S 19%"}, {"frequency_cm-1": 580, "symmetry": "Eu (⊥ c)", "relative_intensity": 0, "raman_active": false, "kinetic_energy": "O 66%, S 31%"}, {"frequency_cm-1": 585, "symmetry": "Eg", "relative_intensity": null, "raman_active": true, "kinetic_energy": "O 67%, S 30%"}, {"frequency_cm-1": 609, "symmetry": "A1g", "relative_intensity": null, "raman_active": true, "kinetic_energy": "O 89%"}, {"frequency_cm-1": 611, "symmetry": "B2u", "relative_intensity": null, "raman_active": false, "kinetic_energy": "O 100%"}, {"frequency_cm-1": 614, "symmetry": "A1g", "relative_intensity": null, "raman_active": true, "kinetic_energy": "O 76%, S 24%"}, {"frequency_cm-1": 614, "symmetry": "Eu (⊥ c)", "relative_intensity": 12, "raman_active": false, "kinetic_energy": "O 64%, S 29%"}, {"frequency_cm-1": 623, "symmetry": "B2u", "relative_intensity": null, "raman_active": false, "kinetic_energy": "O 68%, S 32%"}, {"frequency_cm-1": 624, "symmetry": "Eg", "relative_intensity": null, "raman_active": true, "kinetic_energy": "O 66%, S 28%"}, {"frequency_cm-1": 636, "symmetry": "B2g", "relative_intensity": null, "raman_active": true, "kinetic_energy": "O 99%"}, {"frequency_cm-1": 637, "symmetry": "A1u", "relative_intensity": null, "raman_active": false, "kinetic_energy": "O 99%"}, {"frequency_cm-1": 657, "symmetry": "B1g", "relative_intensity": null, "raman_active": true, "kinetic_energy": "O 77%"}, {"frequency_cm-1": 662, "symmetry": "A2u (∥ c)", "relative_intensity": 6, "raman_active": false, "kinetic_energy": "O 76%"}, {"frequency_cm-1": 743, "symmetry": "B1u", "relative_intensity": null, "raman_active": false, "kinetic_energy": "O 61%, S 39%"}, {"frequency_cm-1": 750, "symmetry": "A2g", "relative_intensity": null, "raman_active": false, "kinetic_energy": "O 62%, S 38%"}, {"frequency_cm-1": 865, "symmetry": "A1u", "relative_intensity": null, "raman_active": false, "kinetic_energy": "O 53%, B 35%"}, {"frequency_cm-1": 870, "symmetry": "B2g", "relative_intensity": null, "raman_active": true, "kinetic_energy": "O 51%, B 38%"}, {"frequency_cm-1": 872, "symmetry": "Eg", "relative_intensity": null, "raman_active": true, "kinetic_energy": "O 58%, B 35%"}, {"frequency_cm-1": 873, "symmetry": "Eu (⊥ c)", "relative_intensity": 0, "raman_active": false, "kinetic_energy": "O 55%, B 38%"}, {"frequency_cm-1": 876, "symmetry": "A2u (∥ c)", "relative_intensity": 70, "raman_active": false, "kinetic_energy": "O 80%, S 19%", "motion": "stretches S–O"}, {"frequency_cm-1": 877, "symmetry": "B1g", "relative_intensity": null, "raman_active": true, "kinetic_energy": "O 79%, S 20%", "motion": "stretches S–O"}, {"frequency_cm-1": 897, "symmetry": "Eu (⊥ c)", "relative_intensity": 0, "raman_active": false, "kinetic_energy": "O 82%", "motion": "stretches S–O"}, {"frequency_cm-1": 899, "symmetry": "Eg", "relative_intensity": null, "raman_active": true, "kinetic_energy": "O 81%", "motion": "stretches S–O and B–O"}, {"frequency_cm-1": 938, "symmetry": "B1g", "relative_intensity": null, "raman_active": true, "kinetic_energy": "B 66%, S 21%", "motion": "stretches B–O"}, {"frequency_cm-1": 943, "symmetry": "A2u (∥ c)", "relative_intensity": 7, "raman_active": false, "kinetic_energy": "B 64%, S 21%", "motion": "stretches B–O"}, {"frequency_cm-1": 983, "symmetry": "Eg", "relative_intensity": null, "raman_active": true, "kinetic_energy": "B 55%, O 25%, S 20%", "motion": "stretches B–O"}, {"frequency_cm-1": 987, "symmetry": "Eu (⊥ c)", "relative_intensity": 4, "raman_active": false, "kinetic_energy": "B 57%, O 24%, S 19%", "motion": "stretches B–O"}, {"frequency_cm-1": 1007, "symmetry": "B2g", "relative_intensity": null, "raman_active": true, "kinetic_energy": "O 55%, B 37%", "motion": "stretches B–O"}, {"frequency_cm-1": 1017, "symmetry": "Eu (⊥ c)", "relative_intensity": 100, "raman_active": false, "kinetic_energy": "O 56%, B 36%", "motion": "stretches B–O"}, {"frequency_cm-1": 1028, "symmetry": "A1u", "relative_intensity": null, "raman_active": false, "kinetic_energy": "O 52%, B 42%", "motion": "stretches B–O"}, {"frequency_cm-1": 1049, "symmetry": "A1g", "relative_intensity": null, "raman_active": true, "kinetic_energy": "O 98%", "motion": "stretches S–O"}, {"frequency_cm-1": 1051, "symmetry": "B2u", "relative_intensity": null, "raman_active": false, "kinetic_energy": "O 99%", "motion": "stretches S–O"}, {"frequency_cm-1": 1065, "symmetry": "Eg", "relative_intensity": null, "raman_active": true, "kinetic_energy": "O 49%, B 43%", "motion": "stretches B–O"}, {"frequency_cm-1": 1099, "symmetry": "B1u", "relative_intensity": null, "raman_active": false, "kinetic_energy": "O 78%, S 22%", "motion": "stretches S–O"}, {"frequency_cm-1": 1107, "symmetry": "A2g", "relative_intensity": null, "raman_active": false, "kinetic_energy": "O 77%, S 23%", "motion": "stretches S–O"}, {"frequency_cm-1": 1205, "symmetry": "Eg", "relative_intensity": null, "raman_active": true, "kinetic_energy": "O 69%, S 26%", "motion": "stretches S–O"}, {"frequency_cm-1": 1207, "symmetry": "Eu (⊥ c)", "relative_intensity": 16, "raman_active": false, "kinetic_energy": "O 68%, S 25%", "motion": "stretches S–O"}, {"frequency_cm-1": 1216, "symmetry": "A1u", "relative_intensity": null, "raman_active": false, "kinetic_energy": "O 66%, S 27%", "motion": "stretches S–O"}, {"frequency_cm-1": 1220, "symmetry": "B2g", "relative_intensity": null, "raman_active": true, "kinetic_energy": "O 64%, S 28%", "motion": "stretches S–O"}, {"frequency_cm-1": 1234, "symmetry": "A1g", "relative_intensity": null, "raman_active": true, "kinetic_energy": "O 66%, S 34%", "motion": "stretches S–O"}, {"frequency_cm-1": 1251, "symmetry": "B2u", "relative_intensity": null, "raman_active": false, "kinetic_energy": "O 64%, S 36%", "motion": "stretches S–O"}, {"frequency_cm-1": 1346, "symmetry": "B1u", "relative_intensity": null, "raman_active": false, "kinetic_energy": "O 54%, S 46%", "motion": "stretches S–O"}, {"frequency_cm-1": 1348, "symmetry": "B1g", "relative_intensity": null, "raman_active": true, "kinetic_energy": "O 54%, S 46%", "motion": "stretches S–O"}, {"frequency_cm-1": 1366, "symmetry": "Eg", "relative_intensity": null, "raman_active": true, "kinetic_energy": "O 54%, S 46%", "motion": "stretches S–O"}, {"frequency_cm-1": 1367, "symmetry": "Eu (⊥ c)", "relative_intensity": 40, "raman_active": false, "kinetic_energy": "O 54%, S 46%", "motion": "stretches S–O"}, {"frequency_cm-1": 1383, "symmetry": "A2g", "relative_intensity": null, "raman_active": false, "kinetic_energy": "O 54%, S 46%", "motion": "stretches S–O"}, {"frequency_cm-1": 1410, "symmetry": "A2u (∥ c)", "relative_intensity": 7, "raman_active": false, "kinetic_energy": "O 54%, S 46%", "motion": "stretches S–O"}]}, "structure": {"origin_choice": 2, "cell": {"a": 9.002, "c": 7.438}, "sites": [["K", "4c", 0.25, 0.25, 0.0654], ["B", "4b", 0.75, 0.25, 0], ["S", "8f", 0.0944, 0.9056, 0.25], ["O", "16g", 0.049, 0.1217, 0.8257], ["O", "16g", 0.118, 0.7188, 0.8905]], "relaxed_in": "r²SCAN", "starting_structure": "a calculated one from the Materials Project"}, "ground_state": {"method": "r²SCAN", "program": "dft", "energy_above_hull_meV_per_atom": 0, "magnetic_order": "none"}, "notes_on_the_results": {"notes": ["The Born charges, as means over directions and each element's atoms, are 1.31 for K, 2.58 for B, 3.51 for S and −1.36 for O. A line's dipole needn't follow from the mean Born charges, since their principal values run from −2.82 to −0.84 for O."]}, "run_times": {"this_property": ["r²SCAN DFPT Γ-point phonons, permittivity and Born charges with their ground state (48 atoms, 3×3×3 k-mesh, further k-points of its own for the field's response): 2.8 min on 16 vCPUs (Intel Xeon)."]}}